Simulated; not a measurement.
{"film": "amorphous Ga–Zn oxide (Ga:Zn = 1:2)", "defect": "one added H", "method": "Plane-wave PAW DFT in VASP 6.6.1, with the potentials In_d, Ga_d_GW, Zn, O and H, at 450 eV, in a periodic amorphous cell of about 72 metal atoms, made self-consistent at the one k-point (¼, ¼, ¼). Each run begins with a rough one in PBEsol, which in a charged cell gives a BRMIX warning, as it starts from neutral atoms. Every run is a single point at a structure that r²SCAN relaxed in our DFT code, in a cell that a learned potential had quenched. A defect's structure is a minimum from a search about one site. It needn't be the lowest there, nor its charge the stable one. The cell has one defect for about 100 O, and a uniform background cancels any charge. Its O are matched to the perfect film's by the least movement, which also names any vacant site, and a distance from the defect is from the nearest of that site and its H. r²SCAN and LAK are meta-GGAs, and HSE06 is a screened hybrid. A quadrupole coupling, as NMR sees it, is C_Q = eQV_zz/h, where V_zz is the largest principal value in size of the electric field gradient at the nucleus, with the atoms at rest and no spin. η is that tensor's asymmetry, from 0 to 1, and near 1 the sign of C_Q means little. Q is 2.85783 for ²H, −25.58 for ¹⁷O, 772 for ¹¹⁵In, 107 for ⁷¹Ga and 122 for ⁶⁷Zn, in mb (Pyykkö, Mol. Phys. 116, 1328, 2018), the last good to 8%. The cores are frozen, so their polarisation is left out. The atoms described are any H, any hydroxyl's O, the nearest metal to any H on metal and, where electrons are trapped, the nearby metal or pair of metals whose spheres gain most s electrons in r²SCAN. Beside an H, those must also match the metals that hold the electrons in our DFT code. If that leaves no O or no metal, the most changed one is added, which is that within 4 Å whose 1s level the defect moves most, up or down. In, Ga and Zn count as bonded to O within 2.65, 2.35 and 2.5 Å, and to H within 2.45, 2.2 and 2.25, and H to O within 1.3.", "film's_making": "The film is modelled by 7 cubic, periodic and stoichiometric cells of 156 atoms, with no surface and no hydrogen of their own. A learned potential cooled each from a melt, at 30 K/ps from 1,900 to 700 K, at no pressure. Most compositions were cooled more slowly, but those like this one then tend to crystallise. 1 more of this film's cells was dropped for beginning to crystallise. r²SCAN relaxed the cells to zero pressure, though a cube keeps a shear stress of about 1 GPa, and aged them: it put a vacancy (neutral, and +2) or a proton at each O, or a hydride beside each metal atom, relaxed, undid that and relaxed again, and kept any form that was over 0.04 eV lower with no O–O or metal–metal bond. A wider search can still find lower ones. A sputtered or ALD film isn't made so, and its structure may differ.", "known_errors": "Against PySCF's r²SCAN with all electrons in 11 small molecules, the gradients at In, Ga and Zn were on average 10 to 12% too small with the usual potentials, and 2 to 4% with semicore ones, which free the next s and p shells. With either they were about 4% too small at O, and 3% too large at H. In four cells of amorphous InGaZnO₄, semicore potentials raised In's by 10%, Ga's by 9% and Zn's by 4%. No value here is corrected for that. In five defects' cells with the usual potentials, a cutoff of 600 eV or four k-points moved an element's in r²SCAN by under 1% on average. No larger cell was tried, and no second code has repeated a film.", "lab_check": "Against seven measured couplings of Zn, Ga and O in crystalline oxides and hydroxides, r²SCAN's median miss was 20%, which misses our bar of 15%, LAK's 20% and HSE06's 18%. r²SCAN's were 20 to 26% too small at three Ga, 43% at the one Zn, and up to 17% too large at three O. With semicore potentials, which we tried afterwards, its median miss was 18%. We found none at In or H, or in a film.", "series": "Quadrupole couplings: added H atoms in amorphous Ga–Zn oxide (Ga:Zn = 1:2)", "cell": {"name": "cell 1, site 117", "atoms_with_no_defect": "Ga24 Zn48 O84", "side_Å": 12.56, "film's_density_g/cm³": 5.14}, "charge": "−1", "hydrogen_is": "H on metal", "atoms_within_4_Å_of_the_defect_or_described_below,_by_their_numbers_in_this_cell,_xyz_in_Å": "H 156: 0.00 0.00 0.00; Zn 70: -1.26 0.94 0.49; Zn 55: 0.12 -1.64 0.41; O 89: -1.49 -1.88 -1.12; O 88: 1.26 -1.34 2.08; O 118: 1.49 1.90 -1.50; O 76: -2.75 0.36 -0.68; Zn 68: -1.68 -0.19 -2.31; O 125: -1.50 0.59 2.47; O 85: 2.96 -0.29 -0.26; Ga 9: 2.57 -0.20 1.58; O 105: -0.85 2.74 1.03; O 117: 1.52 -2.65 -0.58; Zn 51: 0.21 -0.27 3.23; O 136: 1.82 1.38 2.39; Ga 14: -3.09 -1.48 -0.30; Ga 1: 0.69 2.79 2.02; Zn 63: 1.40 0.95 -3.14; Ga 5: 3.14 1.46 -0.86; O 109: -0.25 -0.01 -3.61; O 99: -0.45 -3.50 1.18; Ga 17: 2.95 -1.85 -1.46; Ga 7: -2.46 -0.91 2.88; O 102: 2.53 -0.87 -2.97", "about_this_form": ["This form came from a search for H on metal, which usually isn't the lowest at this charge: in r²SCAN a hydroxyl beside a metal–metal bond is often lower."], "nuclei": [{"nucleus": "²H of atom 156", "is": "an H on metal", "neighbours_(and_how_many_O_each_metal_has)": "Zn at 1.64 Å (3 O), Zn at 1.70 Å (4 O); nearest O at 2.65 and 2.77 Å", "C_Q_MHz": {"r²SCAN": 0.063, "LAK": 0.064, "HSE06": 0.065}, "η": {"r²SCAN": 0.32, "LAK": 0.31, "HSE06": 0.33}}, {"nucleus": "¹⁷O of atom 89", "is": "the most changed O within 4 Å", "neighbours_(and_how_many_O_each_metal_has)": "Ga at 1.85 Å (4 O), Zn at 1.94 Å (4 O), Zn at 2.08 Å (4 O), Zn at 2.24 Å (4 O)", "from_the_defect_Å": 2.65, "in_the_perfect_film": "Ga at 1.87 Å (4 O), Zn at 1.97 Å (4 O), Zn at 2.00 Å (4 O), Zn at 2.17 Å (4 O)", "moved_from_there_Å": 0.15, "in_the_perfect_film_in_r²SCAN": {"C_Q_MHz": 2.06, "η": 0.7}, "C_Q_MHz": {"r²SCAN": -2.68, "LAK": -2.64, "HSE06": -2.77}, "η": {"r²SCAN": 0.61, "LAK": 0.62, "HSE06": 0.59}}, {"nucleus": "⁶⁷Zn of atom 70", "is": "the nearest metal to an H on metal", "neighbours": "O at 1.92, 1.99 and 2.02 Å; H at 1.64 Å; nearest metal Zn at 2.90 Å", "from_the_defect_Å": 1.64, "in_the_perfect_film": "O at 1.88, 1.95, 1.99 and 2.01 Å; nearest metal Zn at 2.77 Å", "moved_from_there_Å": 0.83, "in_the_perfect_film_in_r²SCAN": {"C_Q_MHz": -21.4, "η": 0.2}, "C_Q_MHz": {"r²SCAN": -17.1, "LAK": -17.3, "HSE06": -17.8}, "η": {"r²SCAN": 0.84, "LAK": 0.88, "HSE06": 0.85}}], "other_atoms_within_4_Å": {"columns": "the atom (and its neighbours), its distance from the defect in Å, C_Q in MHz in the perfect film in r²SCAN, the same here in r²SCAN, LAK and HSE06, and η here in r²SCAN", "rows": ["Zn 55 (4 O and 1 H, was 4 O) 1.70 -22.7 15.5 16.0 15.9 0.46", "O 88 (GaZn2) 2.77 4.42 -2.54 -2.38 -2.67 0.82", "O 118 (GaZn2) 2.84 3.68 4.57 4.33 4.64 0.52", "O 76 (GaZn3) 2.86 1.79 -1.94 -1.95 -1.96 0.38", "Zn 68 (4 O) 2.86 35.8 32.3 32.8 32.6 0.49", "O 125 (GaZn3) 2.95 -2.35 -1.76 -1.64 -1.89 0.77", "O 85 (Ga3) 2.98 6.02 6.07 5.74 6.24 0.20", "Ga 9 (4 O) 3.02 -25.3 -23.2 -23.1 -24.1 0.54", "O 105 (GaZn3, was GaZn2) 3.05 4.54 3.02 2.87 3.12 0.60", "O 117 (Ga2Zn) 3.11 -5.49 5.20 4.89 5.39 0.97", "Zn 51 (5 O) 3.25 -32.5 -29.7 -30.0 -30.9 0.81", "O 136 (Ga2Zn2) 3.30 4.61 4.74 4.53 4.84 0.65", "Ga 14 (4 O) 3.44 17.9 15.8 15.9 16.5 0.78", "Ga 1 (4 O) 3.51 16.0 16.9 16.8 17.5 0.55", "Zn 63 (4 O) 3.57 25.8 27.1 27.7 27.7 0.72", "Ga 5 (4 O) 3.57 -21.9 20.7 20.6 -21.3 0.96", "O 109 (Zn4) 3.62 -1.83 1.47 1.30 1.54 0.66", "O 99 (GaZn3) 3.72 -2.32 -1.69 -1.55 -1.82 0.77", "Ga 17 (5 O) 3.77 -10.7 -13.4 -13.6 -13.9 0.27", "Ga 7 (4 O) 3.89 -8.0 -9.9 -9.8 -10.4 0.58", "O 102 (GaZn3) 3.99 3.29 3.14 2.97 3.26 0.51"]}, "run_times": ["r²SCAN ground state, with core levels and field gradients, in VASP, 2 runs (156 to 157 atoms): 458 to 722 s each on 16 vCPUs (AMD EPYC).", "LAK ground state, with core levels and field gradients, in VASP (157 atoms): 644 s on 16 vCPUs (AMD EPYC).", "HSE06 ground state, with core levels and field gradients, in VASP (157 atoms): 3,456 s on 16 vCPUs (AMD EPYC)."]}